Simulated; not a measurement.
{"formula": "SrMnCoAs2", "space_group": "I-4m2", "property": "relaxed structure and formation energy", "method": {"name": "r²SCAN", "program": "dft", "known_error": "On magnetic metals in our tests, it missed measured formation enthalpies by 0.08 eV per atom and volumes by 2% on average. Its competing phases and elements may have used one too. Put on one zero, their energies agreed within 0.13 meV per atom in nine of ten, but about one magnetic run in fifty ended in another state."}, "notes": ["A learned potential took the relaxation's first steps, and DFT finished it. No distortion of lower symmetry was looked for, except any that an order of spins or orbitals brings, so the crystal may be unstable against one.", "The hull is built from a list of measured and predicted phases of these elements, in the same method. Most of those were relaxed by a learned potential and then loosely by DFT, which in a few left the potential's cell as it was.", "In our tests the cohesive energies of 22 transition metals missed by 0.4 eV per atom on average, and a compound carries its elements' errors in proportion.", "Our list of phases has no other structure of this formula, so none was compared.", "r²SCAN puts the magnetic metals Cr, Fe and Co too low in energy beside many of their compounds, so one that has been made can seem unstable, most of all where that element is among its competing phases. In our tests, the formation energies of CoSb, Co₂P, Zr₂Co, HfCo₂, FeGe, FeSi and Cr₃Si lay about 0.1 to 0.2 eV per atom above measured ones, but those of Pt's alloys with Cr or Fe (CrPt₃, FePt, FePt₃ and Fe₃Pt) lay about as far below.", "r²SCAN can give a metal moments that are too large, or that the real one lacks, and can choose the wrong order."], "caution": "Some of these results are doubtful; see the notes after them.", "values": {"formation_energy_eV_per_atom": -0.722, "energy_above_hull_meV_per_atom": 47, "cohesive_energy_eV_per_atom": 3.82, "band_gap_eV": 0.0, "states_at_fermi_level_per_eV_per_atom": 0.13, "unenhanced_sommerfeld_coefficient_mJ_per_K2_per_mol_of_atoms": 0.31, "density_g_per_cm3": 5.72, "volume_Å3_per_atom": 20.41, "magnetic_order": "antiferromagnetic", "kind_of_order_is_decided_in_this_method": true, "net_moment_μB_per_formula_unit": 0.0, "dimensions_of_bonding": 3, "is_polar": false, "nearest_neighbours_Å": {"Co–As": 2.46, "Mn–As": 2.46, "Sr–As": 3.33}, "neighbours": {"Sr": "8 As at 3.33 Å [SrAs₈ cube]", "Mn": "4 As at 2.46 Å and 4 Co at 2.82 Å [MnAs₄ tetrahedron]", "Co": "4 As at 2.46 Å and 4 Mn at 2.82 Å [CoAs₄ tetrahedron]", "As": "2 Mn at 2.46 Å, 2 Co at 2.46 Å and 4 Sr at 3.33 Å"}, "shortest_distances_of_other_pairs_Å": {"Sr–Mn": 3.77, "Sr–Co": 3.77, "Sr–Sr": 3.99, "Mn–Mn": 3.99, "Co–Co": 3.99}, "lowest_mixture_of_other_formulas": [{"formula": "SrCo2As2", "space_group": "I4/mmm", "share_of_atoms": 0.5, "formation_energy_eV_per_atom": -0.608, "structure_is_from": "the Materials Project"}, {"formula": "SrMn2As2", "space_group": "P-3m1", "share_of_atoms": 0.5, "formation_energy_eV_per_atom": -0.929, "structure_is_from": "the Materials Project"}], "energy_above_that_mixture_meV_per_atom": 47}, "structure": {"cell": {"a": 3.995, "c": 12.791}, "sites": [["Sr", "2a", 0, 0, 0], ["Mn", "2c", 0, 0.5, 0.25], ["Co", "2d", 0, 0.5, 0.75], ["As", "4e", 0, 0, 0.3625]], "relaxed_in": "r²SCAN", "before_relaxation": {"source": "a calculated one from the Open Quantum Materials Database", "space_group": "I-4m2", "cell": {"a": 3.952, "c": 12.096}, "sites": [["Sr", "2a", 0, 0, 0], ["Mn", "2c", 0, 0.5, 0.25], ["Co", "2d", 0, 0.5, 0.75], ["As", "4e", 0, 0, 0.3605]]}}, "notes_on_the_results": {"notes": ["The states at the Fermi level are averaged over about 0.1 eV. Its bands overlap so little that this average may be what gives it most of them, so they and the Sommerfeld coefficient are only rough.", "Through its 8 As, Sr shares faces with 4 Sr, edges with 4 Sr, 4 Mn and 4 Co, and corners with 8 Mn and 8 Co. Through its 4 As, Mn shares edges with 4 Sr and 4 Co, and corners with 8 Sr and 4 Mn (Mn–As–Mn 108°). Through its 4 As, Co shares edges with 4 Sr and 4 Mn, and corners with 8 Sr and 4 Co (Co–As–Co 108°).", "The formation energy is relative to fcc Sr (ferromagnetic in r²SCAN, unlike the real metal; the moments lower that metal by about 8 meV per Sr atom), antiferromagnetic δ-Mn (lower in r²SCAN than its usual form), ferromagnetic fcc Co (lower in r²SCAN than its usual form) and black As (not its usual form).", "In its magnetic order, a distortion strains the crystal by up to 1.3% and shifts atoms by up to 0.08 Å, which is averaged out in the structure that is given.", "It has no gap, as the valence and conduction bands overlap, by at least 0.07 eV.", "Its bands, in r²SCAN, touch or overlap only slightly, and that functional can close a real gap."]}, "run_times": {"relaxation_and_ground_state": ["The learned potential PET-OMat, first guess at the structure, which DFT may not use (5 atoms): 7 s on 4 vCPUs (Intel Xeon).", "r²SCAN single point, 10 runs (spin-polarised): from 11 s (5 atoms, 100 k-points) to 43 s (5 atoms, 972 k-points) on 4 vCPUs (AMD EPYC), summing to 4.3 min.", "r²SCAN single point, 11 runs (spin-polarised): from 17 s (10 atoms, 288 k-points, light settings) to 79 s (20 atoms, 288 k-points) on 16 vCPUs (AMD EPYC), summing to 6.5 min.", "r²SCAN relaxation, 2 runs (5 atoms, 400 k-points, spin-polarised): 26 s (6 steps) and 37 s (5 steps) on 4 vCPUs (AMD EPYC).", "r²SCAN relaxation, 3 runs (spin-polarised): from 18 s (5 atoms, 972 k-points, 4 steps) to 2.2 min (20 atoms, 120 k-points, 9 steps) on 16 vCPUs (AMD EPYC), summing to 3.4 min.", "r²SCAN single point with band energies, 3 runs (20 atoms, 288 k-points, spin-polarised): from 88 s (bands at 7 k-points) to 3.0 min (bands at 118 k-points) on 16 vCPUs (AMD EPYC), summing to 6.0 min.", "Together these used 4.6 vCPU-hours."]}}